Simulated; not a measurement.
{"formula": "Sc3MoN4", "space_group": "P2/c", "property": "magnetic ground state among collinear orders", "method": {"name": "r²SCAN", "program": "dft", "known_error": "On insulators without a U in our tests, it told rightly whether a magnet has a net moment or is an antiferromagnet in 124 of 135, missed measured ordered moments by 0.4 μB on average, and gave an order to 9 of 22 that really have none. Its competing phases and elements may have used one too. Put on one zero, their energies agreed within 0.13 meV per atom in nine of ten, but about one magnetic run in fifty ended in another state."}, "notes": ["The moments are spins alone, and a site's is that within a sphere whose radius is about 0.4 of its atom's shortest bond."], "caution": "Some of these results are doubtful; see the notes after them.", "values": {"magnetic_order": "antiferromagnetic", "kind_of_order_is_decided_in_this_method": true, "net_moment_μB_per_formula_unit": 0.0, "site_moments_μB": {"Mo": [0.93, -0.93]}, "list_of_orders": [{"order": "the ground state's order (spins opposed in all of the Mo–Mo pairs at 2.99 Å, none at 5.39 Å, all at 5.45 Å and none at 5.62 Å)", "energy_meV_per_magnetic_atom": -91}, {"order": "spins opposed in all of the Mo–Mo pairs at 2.99 Å, none at 5.39 Å, all at 5.45 Å and all at 5.62 Å", "energy_meV_per_magnetic_atom": -51}, {"order": "spins opposed in all of the Mo–Mo pairs at 2.99 Å, all at 5.39 Å, none at 5.45 Å and none at 5.62 Å", "energy_meV_per_magnetic_atom": -51}, {"order": "spins opposed in all of the Mo–Mo pairs at 2.99 Å, all at 5.39 Å, none at 5.45 Å and all at 5.62 Å", "energy_meV_per_magnetic_atom": -36}, {"order": "no moments", "energy_meV_per_magnetic_atom": 0}]}, "structure": {"cell": {"a": 5.455, "b": 6.278, "c": 5.397, "beta": 109.3}, "sites": [["Sc", "2e", 0, 0.1258, 0.25], ["Sc", "2e", 0, 0.6276, 0.25], ["Sc", "2f", 0.5, 0.3768, 0.25], ["Mo", "2f", 0.5, 0.8882, 0.25], ["N", "4g", 0.2493, 0.127, 0.0007], ["N", "4g", 0.2531, 0.3716, 0.4998]], "relaxed_in": "r²SCAN", "starting_structure": "a calculated one from the Alexandria database"}, "ground_state": {"method": "r²SCAN", "program": "dft", "energy_above_hull_meV_per_atom": 0}, "notes_on_the_results": {"notes": ["By their coarse meshes of k-points, the list's energies can be several meV off.", "Spins are opposed in all of the Mo–Mo pairs at 3.04 Å. The spins form alternating (1 1 −2) layers, 2.4 Å apart.", "This is the lowest state found from 17 collinear starts. The list's distances and energies, per Mo, are from rougher runs with fewer k-points, on the structure relaxed from parallel spins. With the two compared states relaxed and with the full k-points, this state lies 106 meV per Mo below the state without moments. The list leaves out further states, from −12.3 up. In the list, the states at −51, −36 and 0 are metals.", "Without a U, the gap in r²SCAN of a compound with moments on an open d shell can be several times too narrow."]}}